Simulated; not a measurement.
{"formula": "Ni2CuAu", "space_group": "I-4m2", "property": "band gap", "method": {"name": "HSE06, without phonons or spin–orbit coupling", "program": "dft", "known_error": "In our tests HSE06 closed several narrow gaps, of up to 0.3 eV, and an optical one of 0.75 eV. A zero can also be false where the real crystal has a lower symmetry."}, "notes": ["The remaining notes are on the crystal's structure and ground state.", "r²SCAN can give a metal moments that are too large, or that the real one lacks, and can choose the wrong order."], "structure": {"cell": {"a": 3.702, "c": 7.308}, "sites": [["Ni", "2a", 0, 0, 0], ["Ni", "2c", 0, 0.5, 0.25], ["Cu", "2b", 0, 0, 0.5], ["Au", "2d", 0, 0.5, 0.75]], "relaxed_in": "r²SCAN", "starting_structure": "a calculated one from the Alexandria database"}, "values": {"band_gap_eV": 0.0}, "ground_state": {"method": "r²SCAN", "program": "dft", "energy_above_hull_meV_per_atom": 107, "band_gap_eV": 0.0, "band_gap_with_spin_orbit_eV": 0.0, "magnetic_order": "ferromagnetic"}, "notes_on_the_results": {"notes": ["Neither spin has a gap at the Fermi level in HSE06."]}, "run_times": {"this_property": ["HSE06 single point with band energies (4 atoms, 432 k-points, bands at 9 k-points, spin-polarised): 6.7 min on 16 vCPUs (AMD EPYC).", "HSE06 single point, with its SCF unconverged, 2 runs (4 atoms, 432 k-points, spin-polarised): 26 to 39 s each on 16 vCPUs (AMD EPYC).", "Together these used 2.1 vCPU-hours."]}}